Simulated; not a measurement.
{"formula": "C14H8Br2F2O2", "space_group": "P2_1/c", "property": "band gap", "method": {"name": "HSE06, without phonons or spin–orbit coupling, but for the values that name the coupling", "program": "dft", "known_error": "In our tests on crystals of molecules or rare-gas atoms, HSE06's gap was 2 to 4.6 eV narrower than our G₀W₀'s and 3.8 narrower than one measured band gap, though 0.3 above one edge of absorption."}, "notes": ["HSE06's band edges were sought on its k-mesh, at points where the ground state's bands lie at or near their edges, and where its own levels pointed to a narrower gap. So a place that symmetry doesn't fix is usually taken from those bands, and is only rough.", "Coordinates of k are in the reciprocal axes of the conventional cell."], "values": {"band_gap_eV": 4.88, "gap_type": "direct", "valence_top_at": "near k = (0.5, 0.47, 0)", "conduction_bottom_at": "near k = (0.5, 0.47, 0)", "least_direct_gap_eV": 4.88, "band_gap_with_spin_orbit_eV": 4.88}, "structure": {"cell": {"a": 3.956, "b": 5.605, "c": 28.905, "beta": 92.19}, "sites": [["C", "4e", -0.0046, 0.1611, 0.0922], ["C", "4e", 0.0522, 0.5973, 0.3622], ["C", "4e", 0.0685, 0.246, 0.1731], ["C", "4e", 0.0982, 0.5573, 0.4856], ["C", "4e", 0.1593, 0.1298, 0.5808], ["C", "4e", 0.2333, 0.0445, 0.6618], ["C", "4e", 0.2799, 0.5197, 0.1161], ["H", "4e", 0.0334, 0.1979, 0.2088], ["H", "4e", 0.1817, 0.0669, 0.8542], ["H", "4e", 0.1962, 0.0817, 0.5451], ["H", "4e", 0.4093, 0.6831, 0.1075], ["O", "4e", 0.132, -0.0007, 0.9412], ["Br", "4e", 0.4011, 0.6574, 0.2103], ["F", "4e", 0.297, 0.7363, 0.5015]], "relaxed_in": "r²SCAN+rVV10", "starting_structure": "a measured one from the Crystallography Open Database"}, "ground_state": {"method": "r²SCAN+rVV10", "program": "dft", "energy_above_hull_meV_per_atom": 342, "band_gap_eV": 3.97, "magnetic_order": "none"}, "notes_on_the_results": {"notes": ["The valence bands are as high at a point near k = (0, 0.33, 0), to within 0.01 eV.", "Spin–orbit coupling doesn't change the gap in r²SCAN on this structure, and so is taken not to change HSE06's."]}, "run_times": {"this_property": ["HSE06 single point with band energies (56 atoms, 18 k-points, bands at 7 k-points): 18 s on 32 vCPUs (AMD EPYC).", "r²SCAN single point, 2 runs (56 atoms): 11 s (20 k-points) and 14 s (60 k-points) on 16 vCPUs (Intel Xeon).", "r²SCAN single point with band energies, 4 runs (56 atoms, 20 k-points): from 13 s (bands at 10 k-points) to 23 s (bands at 51 k-points) on 16 vCPUs, summing to 70 s.", "r²SCAN+SOC single point with band energies (56 atoms, 20 k-points, with a search for the band edges over many further k-points): 37 s on 16 vCPUs (Intel Xeon).", "Together these used 45 vCPU-minutes.", "Of these, the runs added for a study of the band edges with spin–orbit coupling (methods run: r²SCAN, r²SCAN+SOC) used 35 vCPU-minutes.", "A calculation may also rest on runs that weren't added for it."]}}